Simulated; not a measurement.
{"material": "amorphous SiO₂/largely crystalline HfO₂ with an oxide layer of 75% Ta and 25% B", "family": "dipole layers between amorphous silica and largely crystalline hafnia", "design": {"dopant": "Ta", "codopant": "B", "share": 25}, "added_cations_1e14_per_cm2": {"B": 1.81, "Ta": 5.44}, "method": "Learned potentials made this structure. NEP89 quenched the two films, and PET-MAD relaxed them, and then, with every mass set to 25 u, melted the middle of the stack at 5000 K, held it at 3200 K for 4.5 ps, cooled it to 1400 K in 9 ps and then to 100 K, and relaxed it. r²SCAN at 500 eV (PAW, Γ point, dipole correction) then relaxed it for up to 12 steps, towards 0.12 eV/Å. Atoms tagged 0 stayed where the potentials put them, and those tagged 2 moved as one body. The undoped stacks' and crystalline oxides' values were calculated beforehand in the DFT code, with the same PAW files. A threshold shift is the vacuum step of a blank, which is the same stack with a layer of HfO₂, less this stack's.", "check_against_measurements": "This method missed its check: for six elements, differences between mean shifts were 0.32 V off, where 0.25 was allowed and predicting no change gives 0.44. That supports a large change's direction, and not its size. The other quantities are unchecked.", "limits": "There is no silicon channel, gate metal or fixed charge, and the layer was put at the interface by hand. The potentials have no explicit long-range electrostatics. PET-MAD's energies favour large dipoles more than r²SCAN's do, so it probably exaggerates differences between layers. The slab's free faces can set its gap. The melt's height is fixed by an assumed volume for each oxide, which the added thickness mostly repeats.", "note": "This is one small glass. Its step scatters from glass to glass by 0.6 to 1.2 V, depending on the layer, so only the mean of many is a prediction. A state's shares are as the DFT code divides it among the atoms, and another division would give other shares.", "zero_of_the_shifts": "The blank only adds HfO₂ to HfO₂, which should shift nothing, yet its vacuum step lies 0.26 ± 0.05 V from that of the stack with no layer, for an unknown cause. So the zero of these shifts is unsure by about that much, and those from the blank were mostly more negative than the measured ones. This layer's mean shift is negative from the blank and positive from the stack with no layer, so the calculation doesn't show which way it moves a threshold.", "threshold_shift_of_all_cells_V": {"mean": -0.189, "standard_error": 0.071, "cells": 127, "mean_from_the_stack_with_no_layer": 0.075}, "r2SCAN": {"vacuum_step_hafnia_less_silica_eV": -1.184, "slab_gap_eV": 4.066, "highest_filled_state_shares": {"Si": 0.0, "O": 0.96, "Hf": 0.04, "Ta": 0.0, "B": 0.0}, "lowest_empty_state_shares": {"Si": 0.01, "O": 0.34, "Hf": 0.11, "Ta": 0.54, "B": 0.01}, "threshold_shift_V": -0.324, "largest_force_left_eV_per_angstrom": 0.12, "dopants": {"B": {"effective_coordination_number": 2.93, "oxygen_bond_angstrom": 1.375, "share_of_its_oxygens_on_Si": 0.33, "share_of_its_oxygens_on_Hf": 0.5}, "Ta": {"effective_coordination_number": 4.72, "oxygen_bond_angstrom": 1.917, "share_of_its_oxygens_on_Si": 0.33, "share_of_its_oxygens_on_Hf": 0.59}}, "Si_O_Si_bridges": 41, "oxygens_on_one_Si": 14, "O_O_bonds": 0}, "structure_from_the_learned_potentials": {"cell_angstrom": [10.5, 10.5, 30.0], "elements": "Si O O O O O O Si O Si O O Si O Si Si O O O O O O O Si O Si Si Si O Si O O Si O Si O O O Si Si O O O O O O Si Si O O O O O O Si Si O O O O O Si Si O O O O Si O Si O Si O Hf Hf O Hf Hf Hf O O Hf Hf O O Hf Hf O Hf O O O O O O O Hf O Hf Hf O O O Hf O O O O O O Hf O O Hf O O O Hf O O O Hf O O O Hf O Hf O O O O O O O Hf Hf O Hf Hf O O O O O Ta B Ta Ta O O O O Ta O O Ta O O O O O O O O B O O O Ta", "tags": "00010101010100010110011010101001110000010110100111100011001011001011111012222121222122121121212221111221221122111111122222211221112121211221211111111111111111111111111111", "positions_angstrom": [[4.192, 7.309, 6.544], [10.113, 2.678, 7.22], [5.676, 0.878, 5.422], [4.358, 4.993, 12.379], [7.445, 2.252, 6.927], [4.791, 7.806, 13.131], [2.158, 2.069, 6.698], [5.787, 8.426, 12.05], [2.629, 6.923, 6.316], [2.193, 0.715, 12.44], [1.363, 6.406, 8.644], [2.576, 6.028, 10.91], [7.486, 5.762, 8.878], [6.693, 7.176, 8.765], [5.198, 10.013, 6.241], [8.819, 0.248, 9.992], [8.448, 8.192, 6.677], [7.614, 5.367, 10.456], [9.124, 5.73, 12.578], [10.499, 6.681, 6.276], [5.989, 3.708, 5.554], [3.646, 3.5, 10.342], [0.274, 5.022, 10.757], [3.377, 1.341, 7.494], [0.503, 7.669, 10.89], [1.363, 6.176, 7.016], [0.211, 9.1, 11.594], [5.959, 2.256, 6.304], [6.107, 9.998, 12.336], [1.162, 3.162, 7.38], [6.44, 9.789, 7.262], [6.763, 4.988, 13.083], [1.138, 6.309, 10.251], [10.258, 10.17, 10.449], [8.837, 1.728, 7.524], [5.156, 6.067, 6.184], [8.263, 9.516, 9.08], [6.666, 4.734, 7.924], [5.213, 7.354, 9.382], [2.965, 7.772, 18.571], [4.788, 8.552, 5.638], [5.314, 2.314, 12.313], [4.895, 5.84, 9.917], [4.737, 2.256, 7.404], [8.161, 0.747, 11.396], [1.644, 3.34, 8.935], [6.424, 5.077, 6.33], [8.728, 1.843, 12.424], [9.682, 9.051, 12.872], [3.728, 0.271, 12.439], [1.913, 1.412, 13.862], [8.926, 6.031, 8.195], [8.643, 1.626, 9.132], [3.774, 10.405, 6.91], [5.184, 0.762, 12.778], [7.613, 5.91, 12.009], [4.245, 7.67, 8.141], [7.83, 5.786, 5.829], [5.138, 8.436, 10.553], [1.404, 4.589, 6.693], [1.834, 2.922, 16.067], [10.064, 4.491, 12.107], [8.938, 6.659, 6.684], [8.978, 0.225, 6.912], [4.281, 4.2, 14.664], [2.813, 1.052, 8.991], [2.129, 7.002, 19.738], [2.515, 2.401, 9.928], [1.843, 1.799, 11.269], [3.858, 5.032, 10.861], [7.118, 7.457, 12.026], [8.029, 9.513, 7.47], [4.543, 9.436, 20.853], [9.579, 1.536, 24.152], [4.331, 9.369, 23.051], [0.832, 7.93, 24.575], [6.08, 1.534, 24.152], [9.562, 1.934, 17.551], [9.579, 6.785, 24.151], [2.506, 7.261, 17.103], [2.581, 8.252, 22.758], [7.829, 9.372, 23.054], [2.58, 6.782, 24.148], [4.3, 4.475, 20.936], [0.827, 5.489, 24.517], [0.83, 4.118, 23.049], [9.6, 3.89, 19.975], [7.825, 5.492, 24.524], [2.662, 0.07, 20.254], [0.073, 5.69, 15.451], [7.831, 2.684, 24.578], [0.763, 8.862, 15.104], [6.08, 3.004, 22.762], [6.582, 8.226, 17.724], [7.831, 7.933, 24.578], [4.329, 7.93, 24.577], [7.828, 4.122, 23.052], [9.921, 1.264, 13.363], [7.994, 9.649, 17.53], [5.844, 0.951, 20.55], [4.363, 2.243, 17.445], [2.58, 3.002, 22.757], [4.328, 2.681, 24.576], [4.111, 6.191, 14.037], [7.825, 0.242, 24.526], [9.568, 0.283, 22.567], [9.432, 1.848, 19.924], [8.856, 8.893, 15.947], [0.832, 2.68, 24.576], [2.575, 0.278, 22.566], [2.502, 5.224, 20.421], [5.694, 4.69, 18.161], [2.82, 9.354, 18.712], [6.354, 2.772, 17.455], [0.863, 4.208, 20.898], [8.957, 8.277, 19.064], [0.215, 3.59, 18.175], [0.83, 9.368, 23.05], [9.579, 8.256, 22.763], [6.075, 0.281, 22.566], [0.827, 0.239, 24.519], [4.33, 4.119, 23.049], [2.576, 5.528, 22.565], [6.677, 6.538, 19.777], [5.659, 1.042, 14.375], [6.08, 6.782, 24.151], [6.074, 5.531, 22.565], [6.146, 4.679, 20.215], [7.817, 0.039, 14.57], [9.42, 5.832, 19.141], [4.33, 0.239, 24.522], [8.268, 3.554, 18.08], [6.081, 8.255, 22.763], [6.291, 2.623, 19.603], [9.568, 5.532, 22.565], [9.519, 10.351, 20.327], [9.511, 5.036, 17.021], [9.58, 3.006, 22.763], [2.58, 1.533, 24.149], [6.054, 8.429, 19.816], [4.33, 5.488, 24.521], [7.688, 9.633, 20.947], [7.892, 4.144, 20.979], [1.87, 1.429, 18.877], [10.35, 7.061, 17.491], [2.62, 2.746, 17.79], [7.051, 1.051, 14.271], [0.57, 2.534, 14.686], [5.752, 3.544, 13.802], [10.381, 0.888, 15.78], [7.727, 5.922, 16.722], [5.105, 6.544, 15.791], [4.525, 7.32, 18.757], [6.058, 6.412, 17.338], [4.015, 1.49, 20.516], [0.832, 9.78, 20.873], [9.707, 9.919, 14.613], [2.292, 6.679, 14.422], [6.349, 10.308, 18.971], [9.124, 3.214, 11.703], [7.667, 1.176, 17.12], [1.525, 9.77, 12.23], [0.487, 3.886, 13.32], [7.553, 2.158, 13.545], [2.803, 4.371, 18.64], [9.587, 7.137, 18.656], [9.671, 0.005, 18.29], [9.628, 3.251, 15.822], [6.517, 3.34, 15.553], [1.13, 7.181, 15.808]]}, "structure_after_r2SCAN": {"cell_angstrom": [10.5, 10.5, 30.0], "elements": "Si O O O O O O Si O Si O O Si O Si Si O O O O O O O Si O Si Si Si O Si O O Si O Si O O O Si Si O O O O O O Si Si O O O O O O Si Si O O O O O Si Si O O O O Si O Si O Si O Hf Hf O Hf Hf Hf O O Hf Hf O O Hf Hf O Hf O O O O O O O Hf O Hf Hf O O O Hf O O O O O O Hf O O Hf O O O Hf O O O Hf O O O Hf O Hf O O O O O O O Hf Hf O Hf Hf O O O O O Ta B Ta Ta O O O O Ta O O Ta O O O O O O O O B O O O Ta", "tags": "00010101010100010110011010101001110000010110100111100011001011001011111012222121222122121121212221111221221122111111122222211221112121211221211111111111111111111111111111", "positions_angstrom": [[4.192, 7.309, 6.544], [10.113, 2.678, 7.22], [5.676, 0.878, 5.422], [4.432, 4.973, 12.33], [7.445, 2.252, 6.927], [4.877, 7.778, 13.142], [2.158, 2.069, 6.698], [5.85, 8.395, 12.042], [2.629, 6.923, 6.316], [2.282, 0.686, 12.381], [1.363, 6.406, 8.644], [2.604, 5.997, 10.899], [7.486, 5.762, 8.878], [6.693, 7.176, 8.765], [5.198, 10.013, 6.241], [8.848, 0.242, 9.973], [8.448, 8.192, 6.677], [7.631, 5.34, 10.445], [9.176, 5.698, 12.56], [10.499, 6.681, 6.276], [5.989, 3.708, 5.554], [3.682, 3.485, 10.306], [0.304, 5.005, 10.728], [3.377, 1.341, 7.494], [0.543, 7.661, 10.847], [1.363, 6.176, 7.016], [0.276, 9.105, 11.519], [5.959, 2.256, 6.304], [6.2, 9.96, 12.311], [1.162, 3.162, 7.38], [6.44, 9.789, 7.262], [6.82, 4.978, 13.072], [1.168, 6.291, 10.243], [10.307, 10.174, 10.378], [8.837, 1.728, 7.524], [5.156, 6.067, 6.184], [8.263, 9.516, 9.08], [6.666, 4.734, 7.924], [5.213, 7.354, 9.382], [3.095, 7.716, 18.464], [4.788, 8.552, 5.638], [5.441, 2.28, 12.23], [4.904, 5.83, 9.876], [4.737, 2.256, 7.404], [8.217, 0.721, 11.388], [1.644, 3.34, 8.935], [6.424, 5.077, 6.33], [8.807, 1.818, 12.395], [9.748, 9.05, 12.789], [3.826, 0.27, 12.332], [2.022, 1.334, 13.824], [8.926, 6.031, 8.195], [8.643, 1.626, 9.132], [3.774, 10.405, 6.91], [5.282, 0.736, 12.705], [7.666, 5.889, 11.992], [4.245, 7.67, 8.141], [7.83, 5.786, 5.829], [5.148, 8.416, 10.567], [1.404, 4.589, 6.693], [1.969, 2.895, 15.967], [10.118, 4.465, 12.079], [8.938, 6.659, 6.684], [8.978, 0.225, 6.912], [4.35, 4.125, 14.601], [2.813, 1.052, 8.991], [2.269, 6.95, 19.642], [2.532, 2.405, 9.916], [1.878, 1.804, 11.261], [3.894, 5.012, 10.83], [7.182, 7.436, 11.991], [8.029, 9.513, 7.47], [4.694, 9.371, 20.742], [9.732, 1.491, 24.04], [4.485, 9.324, 22.939], [0.986, 7.885, 24.464], [6.234, 1.489, 24.041], [9.704, 1.877, 17.495], [9.732, 6.74, 24.039], [2.615, 7.208, 17.005], [2.734, 8.208, 22.647], [7.982, 9.327, 22.942], [2.734, 6.737, 24.036], [4.452, 4.429, 20.833], [0.98, 5.445, 24.406], [0.984, 4.074, 22.938], [9.754, 3.839, 19.888], [7.978, 5.447, 24.413], [2.808, 0.018, 20.137], [0.156, 5.666, 15.351], [7.985, 2.639, 24.466], [0.876, 8.831, 14.991], [6.234, 2.96, 22.651], [6.736, 8.153, 17.628], [7.985, 7.889, 24.467], [4.483, 7.886, 24.465], [7.982, 4.077, 22.94], [10.011, 1.233, 13.31], [8.113, 9.602, 17.413], [5.998, 0.871, 20.442], [4.495, 2.175, 17.36], [2.734, 2.957, 22.646], [4.482, 2.636, 24.465], [4.199, 6.14, 14.007], [7.979, 0.198, 24.415], [9.722, 0.238, 22.455], [9.602, 1.785, 19.8], [8.979, 8.815, 15.848], [0.986, 2.636, 24.464], [2.729, 0.233, 22.454], [2.655, 5.173, 20.315], [5.825, 4.616, 18.079], [2.963, 9.301, 18.604], [6.493, 2.713, 17.38], [1.025, 4.154, 20.793], [9.069, 8.22, 18.985], [0.358, 3.549, 18.087], [0.984, 9.324, 22.938], [9.732, 8.212, 22.651], [6.229, 0.237, 22.455], [0.98, 0.195, 24.408], [4.484, 4.075, 22.938], [2.73, 5.483, 22.453], [6.801, 6.464, 19.637], [5.741, 1.026, 14.306], [6.234, 6.737, 24.04], [6.228, 5.486, 22.453], [6.292, 4.605, 20.113], [7.903, 0.014, 14.578], [9.564, 5.78, 19.052], [4.484, 0.194, 24.41], [8.403, 3.515, 18.015], [6.235, 8.21, 22.651], [6.452, 2.548, 19.52], [9.721, 5.487, 22.454], [9.669, 10.283, 20.211], [9.634, 4.988, 16.934], [9.733, 2.962, 22.651], [2.734, 1.488, 24.038], [6.199, 8.365, 19.702], [4.483, 5.444, 24.409], [7.822, 9.608, 20.835], [8.044, 4.102, 20.877], [2.002, 1.374, 18.766], [10.476, 7.034, 17.407], [2.756, 2.698, 17.689], [7.142, 1.022, 14.244], [0.685, 2.49, 14.62], [5.837, 3.493, 13.753], [10.512, 0.838, 15.708], [7.853, 5.851, 16.627], [5.208, 6.467, 15.744], [4.654, 7.266, 18.652], [6.194, 6.339, 17.269], [4.173, 1.423, 20.394], [0.982, 9.733, 20.766], [9.817, 9.886, 14.543], [2.378, 6.614, 14.334], [6.47, 10.243, 18.842], [9.181, 3.19, 11.67], [7.814, 1.144, 17.051], [1.612, 9.751, 12.13], [0.572, 3.856, 13.263], [7.648, 2.126, 13.524], [2.957, 4.316, 18.542], [9.715, 7.087, 18.571], [9.799, -0.074, 18.179], [9.753, 3.194, 15.755], [6.617, 3.305, 15.494], [1.225, 7.148, 15.719]]}, "run_times": ["melt and quench of 2 cells with the learned potential PET-MAD, 64 runs (170 atoms): 2,229 to 7,857 s each on 4 vCPUs (AMD EPYC, Intel Xeon).", "r²SCAN relaxation, 128 runs (170 atoms): 117 to 1,176 s each on 16 vCPUs (AMD EPYC, Intel Xeon).", "HSE06 single point, 4 runs (170 atoms): 427 to 1,407 s each on 16 vCPUs (AMD EPYC, Intel Xeon)."]}